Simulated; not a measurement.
{"formula": "Ti6FeP2", "space_group": "P-62m", "property": "altermagnetism and spin splitting", "method": {"name": "r²SCAN", "program": "dft", "known_error": "Its classing of a given order agreed with a second analysis for all 137 antiferromagnets in our tests, so it is as sure as the calculated order and structure."}, "notes": ["The remaining notes are on the crystal's structure and ground state.", "r²SCAN puts the magnetic metals Cr, Fe and Co too low in energy beside many of their compounds, so one that has been made can seem unstable, most of all where that element is among its competing phases.", "r²SCAN can give a metal moments that are too large, or that the real one lacks, and can choose the wrong order."], "caution": "The crystal's structure or ground state is in some doubt; see the notes after the results.", "values": {"is_altermagnet": false, "largest_spin_moment_within_a_sphere_μB": 0.58}, "structure": {"cell": {"a": 6.826, "c": 3.277}, "sites": [["Ti", "3f", 0.4147, 0, 0], ["Ti", "3g", 0.7467, 0, 0.5], ["Fe", "1a", 0, 0, 0], ["P", "2d", "1/3", "2/3", 0.5]], "relaxed_in": "r²SCAN", "starting_structure": "a calculated one from the Alexandria database"}, "ground_state": {"method": "r²SCAN", "program": "dft", "energy_above_hull_meV_per_atom": 84, "magnetic_order": "antiferromagnetic", "kind_of_order_is_decided_in_this_method": false}, "notes_on_the_results": {"notes": ["In the calculated order, spins are parallel out to 2.83 Å, and opposed in all of the Fe–Fe pairs at 3.28 Å and in all of the Ti1–Ti1 pairs at 3.28 Å. An element's sites are numbered as they come in the structure. The real crystal's pattern can be another.", "It isn't an altermagnet, since a translation takes one spin's atoms to the other's, which makes the two spins' bands the same at every k-point. None of the orders that were searched is one.", "The remaining notes are on the crystal's structure and ground state.", "The magnetic order is undecided, since the lowest states are too close to rank with confidence."]}}